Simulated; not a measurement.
{"formula": "Sr2MgAs2", "space_group": "Cmc2_1", "property": "relaxed structure and formation energy", "method": {"name": "r²SCAN+rVV10", "program": "dft", "known_error": "On compounds with a large volume per atom in our tests, it missed measured formation enthalpies by 0.06 eV per atom and volumes by 1.7% on average. Its competing phases and elements may have used any of our builds. Put on one zero, their energies agreed within 0.13 meV per atom in nine of ten, but about one magnetic run in fifty ended in another state."}, "notes": ["A learned potential took the relaxation's first steps, and DFT finished it. No distortion of lower symmetry was looked for, except any that an order of spins or orbitals brings, so the crystal may be unstable against one.", "The hull is built from a list of measured and predicted phases of these elements, in the same method. Most of those were relaxed by a learned potential and then loosely by DFT, which in a few left the potential's cell as it was.", "A label such as Sr1 counts that element's sites, in the structure's order.", "Our list of phases has no other structure of this formula, so none was compared.", "The gap in r²SCAN+rVV10 is typically 20 to 30% too narrow, by our tests."], "values": {"formation_energy_eV_per_atom": -1.281, "energy_above_hull_meV_per_atom": 0, "cohesive_energy_eV_per_atom": 3.65, "band_gap_eV": 1.56, "gap_is_direct": false, "least_direct_gap_eV": 1.68, "density_g_per_cm3": 4.07, "volume_Å3_per_atom": 28.48, "magnetic_order": "none", "dimensions_of_bonding": 3, "is_polar": true, "nearest_neighbours_Å": {"Mg–As": 2.64, "Sr–As": 3.05}, "neighbours": {"Sr1": "5 As (1 at 3.05, 2 at 3.16 and 2 at 3.20 Å) [SrAs₅ square pyramid; 1 more As at 3.91 Å]", "Sr2": "5 As (1 at 3.10, 2 at 3.15 and 2 at 3.29 Å) [SrAs₅ square pyramid]", "Mg": "4 As (2 at 2.64, 1 at 2.76 and 1 at 2.83 Å) [MgAs₄ tetrahedron, angles 101 to 114°]", "As1": "2 Mg at 2.64 Å (114° apart) and 4 Sr (1 at 3.05, 1 at 3.10 and 2 at 3.15 Å)", "As2": "2 Mg at 2.76 and 2.83 Å (126° apart) and 6 Sr (2 at 3.16, 2 at 3.20 and 2 at 3.29 Å)"}, "shortest_distances_of_other_pairs_Å": {"Sr–Mg": 3.33, "Sr–Sr": 3.79}, "lowest_mixture_of_other_formulas": [{"formula": "Sr3As2", "space_group": "Pnma", "share_of_atoms": 0.5, "formation_energy_eV_per_atom": -1.357, "structure_is_by_analogy": true}, {"formula": "SrMg2As2", "space_group": "P-3m1", "share_of_atoms": 0.5, "formation_energy_eV_per_atom": -1.161, "structure_is_from": "the Materials Project"}], "energy_above_that_mixture_meV_per_atom": -22}, "structure": {"cell": {"a": 4.438, "b": 16.758, "c": 7.66}, "sites": [["Sr", "4a", 0, 0.0366, 0], ["Sr", "4a", 0, 0.2037, 0.3339], ["Mg", "4a", 0, 0.405, 0.1493], ["As", "4a", 0, 0.1713, 0.7329], ["As", "4a", 0, 0.44, 0.7966]], "relaxed_in": "r²SCAN+rVV10", "before_relaxation": {"source": "a calculated one, made by putting other elements into a structure from the Materials Project or the Crystallography Open Database and relaxing it with the learned potential PET-OMat", "space_group": "Cmc2_1", "cell": {"a": 4.473, "b": 16.93, "c": 7.744}, "sites": [["Sr", "4a", 0, 0.0366, 0], ["Sr", "4a", 0, 0.2034, 0.3383], ["Mg", "4a", 0, 0.4052, 0.1512], ["As", "4a", 0, 0.1721, 0.7358], ["As", "4a", 0, 0.4399, 0.7981]]}}, "notes_on_the_results": {"notes": ["Through its 5 As, Sr1 shares edges with 6 Sr and 4 Mg, and corners with 11 Sr (Sr–As–Sr 109 to 144°) and 2 Mg. Through its 5 As, Sr2 shares edges with 4 Sr and 3 Mg, and corners with 11 Sr (Sr–As–Sr 97 to 144°) and 4 Mg. Through its 4 As, Mg shares edges with 7 Sr, and corners with 6 Sr and 4 Mg (Mg–As–Mg 114 to 126°).", "The formation energy is relative to fcc Sr (ferromagnetic in r²SCAN+rVV10, unlike the real metal; the moments lower that metal by about 8 meV per Sr atom), hcp Mg and grey As.", "The relaxed crystal is itself among the listed phases, one from OQMD.", "No moments survive from a start with parallel spins.", "The band gap is indirect, from Γ to the zone-boundary point k = (0, 1, 0). The least direct gap lies at Γ. Here k is in the reciprocal axes of the conventional cell."]}, "run_times": {"relaxation_and_ground_state": ["The learned potential PET-MAD, first guess at the structure, which DFT may not use (10 atoms): 15 s on 4 vCPUs (AMD EPYC).", "r²SCAN+rVV10 single point, 2 runs (10 atoms): 13 s (160 k-points) and 32 s (45 k-points, spin-polarised) on 4 vCPUs (AMD EPYC).", "r²SCAN+rVV10 relaxation (10 atoms, 45 k-points, 5 steps): 12 s on 4 vCPUs (AMD EPYC).", "r²SCAN+rVV10 single point with band energies (10 atoms, 45 k-points, bands at 62 k-points): 12 s on 16 vCPUs (AMD EPYC).", "r²SCAN+rVV10 single point with band energies (10 atoms, 45 k-points, bands at 9 k-points): 9 s on 4 vCPUs (AMD EPYC).", "Together these used 8.6 vCPU-minutes."]}}